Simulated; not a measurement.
{"fragment": "CH3I", "formula": "CH3I", "face": "MnP-type RhSi(011)", "about": "Part of a network of reactions for the thermal atomic layer deposition of RhSi on itself. The slab was cut from the crystal at rev-vdW-DF2's lattice (a = 5.570, b = 3.107, c = 6.393 Å), and is 7.0 Å thick, with its lowest 50% of atoms held and Si outermost. In rev-vdW-DF2 it had the lowest surface energy of 38 endings of 9 low-index faces that aren't polar, each in its smallest cell, at chemical potentials midway between those of the film's equilibria with its two neighbouring solids. In rev-vdW-DF2's tests of this slab with Cl, CO and an adatom, a finer k-mesh than the energies' moved an energy of adsorption by up to 0.02 eV (1.2%), and more held layers by 0.05 eV (3.8%), where the percentages are of those energies' mean size. The film is taken to be this form of the crystal, though it may grow in another, or be amorphous.", "method": "Plane-wave PAW DFT. rev-vdW-DF2 made the structures and vibrations, from starts that learned potentials proposed, and r²SCAN+rVV10, optB88-vdW and RPBE are single points on those structures. optB88-vdW is close kin to rev-vdW-DF2, so their agreement shows little, and RPBE has no dispersion, so it binds large fragments too weakly. A star marks what is adsorbed. Each fragment is alone in its cell on a clean face, where a film that grows is crowded and rough. Energies are electronic, with no zero-point energy unless they say so. The slab is Rh48Si48, with its lowest 48 atoms held, in a cell of 1.58 nm² by 25 Å, with a dipole correction. Its k-mesh is 2×2 shifted for structures and 2×2 shifted for energies, which are extrapolated from a Gaussian smearing of 0.2 eV. Each energy had a search for lower electronic states. rev-vdW-DF2's also tested for a magnet, and the other methods have spin only where it found one. Free molecules and solids were relaxed in rev-vdW-DF2 too, in cells and meshes of their own, and each method has one cutoff for them and the slab. Atoms count as bonded within 1.22 times the sum of their covalent radii plus 0.1 Å, and hollows of different stacking aren't told apart. Wavenumbers are with the slab held still, so by the reduced mass the stretch of a bond to one of its atoms is too low, by up to about half where that atom is much the lighter.", "search": "The learned potential PET-MAD relaxed 40 starts, which were made by docking it at random sites. It then tried 16 changes to the lowest. Another learned potential relaxed 96 more starts. DFT relaxed 5 of the proposed structures.", "known_errors": ["Against 9 binding energies of H, O and small molecules on Ru, Rh and Ir, derived from measurements, the mean absolute error was 0.33 eV (29% of the mean size) in rev-vdW-DF2, 0.49 (43%) in r²SCAN+rVV10, 0.33 (29%) in optB88-vdW and 0.29 (25%) in RPBE. In rev-vdW-DF2, all of them were too strong. RPBE's error is mostly that of NH₃ and two alkanes, which it binds too weakly or not at all. In rev-vdW-DF2, 7 differences between them of over 0.2 eV (0.61 on average) were 25% off, and 100% had the right sign. So rev-vdW-DF2 missed our pass mark (0.2 eV and 25%, with differences under 50% off and 85% right in sign). Trends between faces are barely tested. No measured case had a halogen, a precursor or a large ligand, or was on Mo or a compound.", "A random 75 early fragments were searched again, about three times as hard and from another seed. In rev-vdW-DF2 that found a state over 0.1 eV lower (3% of a mean formation energy) in 6 of them, by at most 0.8 eV. The larger ones among them had had about 50 to 65 starts on PET-MAD, where later ones have 112."], "adsorption_energy_eV": {"reaction": "CH3I(g) → CH3I*", "rev-vdW-DF2": -0.68, "r²SCAN+rVV10": -0.74, "optB88-vdW": -0.71, "RPBE": -0.02, "range": "0.72 eV, 134% of their mean size (0.06 eV without RPBE)", "signs": "too near zero to tell"}, "formation_energy_eV": {"reaction": "CH4(g) + HI(g) → CH3I* + H2(g)", "rev-vdW-DF2": -0.02, "r²SCAN+rVV10": -0.01, "optB88-vdW": -0.08, "RPBE": 0.71, "range": "0.79 eV, 385% of their mean size (0.07 eV without RPBE)", "signs": "differ, but only by RPBE's"}, "desorption": {"about": "Whole, by detailed balance with an ideal gas, assuming that every collision sticks with no barrier, on 15 sites a nm². It may react sooner. The adsorbate's atoms vibrate harmonically on a rigid slab, with imaginary modes and those under 50 cm⁻¹ raised to that, which understates the entropy of what is loosely bound.", "°C": [200, 300, 400], "rev-vdW-DF2_zero_point_change_on_adsorbing_eV": 0.01, "free_energy_of_adsorption_at_10_Pa_eV": {"rev-vdW-DF2": [0.42, 0.63, 0.85], "r²SCAN+rVV10": [0.36, 0.58, 0.79], "optB88-vdW": [0.39, 0.61, 0.82]}, "log10_rate_constant_per_s": {"rev-vdW-DF2": [8.3, 9.4, 10.1], "r²SCAN+rVV10": [7.7, 8.9, 9.7], "optB88-vdW": [8.0, 9.2, 9.9], "range": [0.6, 0.5, 0.4]}, "unbound_at_this_structure_or_too_weakly_bound_for_a_rate_in": ["RPBE"]}, "in_rev-vdW-DF2": {"bonded": "I to 1 Rh", "bonds_to_the_slab_Å": {"I5–Rh(s)": [2.83]}, "own_bonds_Å": {"C1–H2": 1.09, "C1–H3": 1.09, "C1–H4": 1.09, "C1–I5": 2.19}, "bader_charge_e": 0.09, "bader_charges_e": {"C1": -0.17, "H2": 0.05, "H3": 0.05, "H4": 0.05, "I5": 0.12}, "work_function_eV": {"clean": 4.84, "with_it": 4.42}, "d_band_centre_of_the_bonded_atoms_when_clean_eV": -2.07, "largest_move_of_a_slab_atom_Å": 0.12, "wavenumbers_cm-1": "15 36 49 72 88 100 454 825 833 1192 1403 1406 2982 3096 3103", "poses_and_their_eV_above_it_on_the_structures_mesh": [["I to 1 Rh", 0.0], ["I to 1 Rh", 0.05], ["I to 1 Si", 0.08], ["I to 1 Si", 0.11]], "structure_Å": "C1 0.00 0.00 3.48; H2 -0.80 -0.70 3.22; H3 -0.28 1.04 3.27; H4 0.35 -0.13 4.50; I5 1.68 -0.48 2.15; Rh(s) 0.77 0.30 -0.41"}, "run_times": ["a search for a fragment's poses with the learned potential PET-MAD (101 atoms): 216 s on 16 vCPUs (Intel Xeon).", "relaxations with a learned potential, and not DFT (101 atoms): 15 s on one shared H100.", "rev-vdW-DF2 relaxation of a slab, 6 runs (96 to 101 atoms): 34 to 1,099 s each on 16 vCPUs (AMD EPYC, Intel Xeon).", "rev-vdW-DF2 single point on a slab, with a search for lower electronic states, 3 runs (96 to 101 atoms): 30 to 279 s each on 16 vCPUs (AMD EPYC).", "r²SCAN+rVV10 single point on a slab, with a search for lower electronic states, 2 runs (96 to 101 atoms): 138 to 140 s each on 16 vCPUs (AMD EPYC).", "optB88-vdW single point on a slab, with a search for lower electronic states, 2 runs (96 to 101 atoms): 26 to 134 s each on 16 vCPUs (AMD EPYC, Intel Xeon).", "RPBE single point on a slab, with a search for lower electronic states, 2 runs (96 to 101 atoms): 19 to 28 s each on 16 vCPUs (AMD EPYC).", "rev-vdW-DF2 force constants of an adsorbate by finite differences in the DFT code (101 atoms): 2,091 s on 16 vCPUs (Intel Xeon)."]}